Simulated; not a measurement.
{"material": "amorphous SiO₂/largely crystalline HfO₂ with an oxide layer of 75% P and 25% Zr", "family": "dipole layers between amorphous silica and largely crystalline hafnia", "design": {"dopant": "Zr", "codopant": "P", "share": 75}, "added_cations_1e14_per_cm2": {"P": 5.44, "Zr": 1.81}, "method": "Learned potentials made this structure. NEP89 quenched the two films, and PET-MAD relaxed them, and then, with every mass set to 25 u, melted the middle of the stack at 5000 K, held it at 3200 K for 4.5 ps, cooled it to 1400 K in 9 ps and then to 100 K, and relaxed it. r²SCAN at 500 eV (PAW, Γ point, dipole correction) then relaxed it for up to 12 steps, towards 0.12 eV/Å. Atoms tagged 0 stayed where the potentials put them, and those tagged 2 moved as one body. The undoped stacks' and crystalline oxides' values were calculated beforehand in the DFT code, with the same PAW files. A threshold shift is the vacuum step of a blank, which is the same stack with a layer of HfO₂, less this stack's. In trials with P alone, no chain of bonds joined the silica to the hafnia in 3 of 16 cells. The shift of such a cell is that of two separate faces with the oxide between them, and not of a bonded gate stack.", "check_against_measurements": "This method missed its check: for six elements, differences between mean shifts were 0.32 V off, where 0.25 was allowed and predicting no change gives 0.44. That supports a large change's direction, and not its size. The other quantities are unchecked. No measured shift was compared for P. No measured shift was compared for Zr.", "limits": "There is no silicon channel, gate metal or fixed charge, and the layer was put at the interface by hand. The potentials have no explicit long-range electrostatics. PET-MAD's energies favour large dipoles more than r²SCAN's do, so it probably exaggerates differences between layers. The slab's free faces can set its gap. The melt's height is fixed by an assumed volume for each oxide, which the added thickness mostly repeats.", "note": "This is one small glass. Its step scatters from glass to glass by 0.6 to 1.2 V, depending on the layer, so only the mean of many is a prediction. A state's shares are as the DFT code divides it among the atoms, and another division would give other shares.", "zero_of_the_shifts": "The blank only adds HfO₂ to HfO₂, which should shift nothing, yet its vacuum step lies 0.26 ± 0.05 V from that of the stack with no layer, for an unknown cause. So the zero of these shifts is unsure by about that much, and those from the blank were mostly more negative than the measured ones.", "threshold_shift_of_all_cells_V": {"mean": -0.471, "standard_error": 0.108, "cells": 128, "mean_from_the_stack_with_no_layer": -0.206}, "r2SCAN": {"vacuum_step_hafnia_less_silica_eV": -0.013, "slab_gap_eV": 3.615, "highest_filled_state_shares": {"O": 0.95, "Si": 0.0, "Hf": 0.05, "P": 0.0, "Zr": 0.0}, "lowest_empty_state_shares": {"O": 0.33, "Si": 0.0, "Hf": 0.15, "P": 0.02, "Zr": 0.49}, "threshold_shift_V": -1.511, "largest_force_left_eV_per_angstrom": 0.054, "dopants": {"P": {"effective_coordination_number": 3.93, "oxygen_bond_angstrom": 1.535, "share_of_its_oxygens_on_Si": 0.26, "share_of_its_oxygens_on_Hf": 0.43}, "Zr": {"effective_coordination_number": 5.42, "oxygen_bond_angstrom": 2.091, "share_of_its_oxygens_on_Si": 0.25, "share_of_its_oxygens_on_Hf": 0.5}}, "Si_O_Si_bridges": 43, "oxygens_on_one_Si": 10, "O_O_bonds": 0}, "structure_from_the_learned_potentials": {"cell_angstrom": [10.5, 10.5, 30.0], "elements": "O Si Si O O O Si O O O O Si O Si Si O Si Si O O O Si Si O O O O O O O O O Si O O O Si Si O O O Si O O O O Si O Si O Si O O O O Si O O Si Si O O Si Si O O Si O Si O O O Hf O O Hf O O Hf O O O Hf Hf Hf O O Hf O O Hf O O Hf O O O Hf O O O O O O Hf Hf O O O O O O O O O O O Hf Hf O O O O O O Hf Hf O O Hf O O Hf Hf Hf O O O O Hf O Hf Hf Hf O O O O O P P O O P O O O O O O P O P O P O O O Zr O Zr", "tags": "110111100111101011111011101101111001010000000011000001100111110010010000122122112221122122111222111111122111211212221221112122122211222221111221111111111111111111111111111", "positions_angstrom": [[1.917, 2.81, 9.417], [1.755, 8.172, 9.462], [0.545, 3.571, 8.833], [0.267, 2.302, 12.109], [10.394, 4.159, 10.217], [4.913, 7.017, 14.179], [5.547, 4.009, 11.476], [4.433, 6.752, 5.246], [5.133, 9.379, 5.742], [8.401, 9.036, 10.217], [4.871, 5.578, 9.458], [9.31, 7.756, 10.595], [8.699, 3.9, 12.292], [8.955, 9.348, 6.883], [7.729, 2.747, 12.96], [5.259, 4.156, 5.302], [9.702, 9.986, 14.45], [9.842, 0.998, 12.014], [10.338, 10.293, 12.967], [4.626, 2.005, 9.446], [4.509, 9.255, 14.917], [8.358, 6.497, 8.137], [3.529, 10.267, 11.212], [5.685, 5.344, 12.398], [3.97, 3.666, 11.164], [4.256, 7.725, 7.684], [8.833, 6.522, 9.672], [9.128, 0.735, 15.238], [6.817, 6.023, 8.06], [6.213, 2.83, 12.384], [8.485, 8.856, 14.118], [8.324, 1.315, 12.494], [5.626, 0.721, 9.407], [9.848, 2.943, 7.859], [9.446, 10.3, 8.097], [3.727, 10.197, 12.852], [4.066, 5.213, 5.68], [3.278, 2.49, 10.252], [5.896, 3.523, 7.713], [5.955, 1.586, 5.787], [10.474, 4.151, 5.57], [6.244, 3.152, 6.167], [1.408, 8.662, 7.92], [2.59, 8.597, 5.679], [10.284, 9.016, 5.958], [8.441, 7.936, 7.457], [5.951, 5.787, 13.926], [9.817, 0.679, 10.434], [6.064, 0.06, 6.401], [7.864, 3.404, 5.98], [1.165, 8.214, 6.387], [2.559, 4.74, 5.233], [1.379, 4.453, 7.736], [7.261, 0.814, 9.569], [2.818, 1.195, 11.1], [1.242, 4.994, 6.184], [0.971, 6.608, 6.216], [2.534, 6.743, 9.311], [10.266, 3.818, 11.823], [8.677, 10.493, 9.536], [5.02, 10.227, 10.553], [6.59, 4.072, 10.182], [9.262, 3.897, 6.645], [3.867, 6.323, 8.473], [2.644, 9.157, 10.425], [5.434, 0.229, 7.901], [4.122, 8.143, 6.086], [0.376, 7.987, 10.311], [6.134, 4.733, 8.774], [9.126, 5.378, 7.286], [7.634, 10.082, 6.244], [3.843, 5.244, 7.28], [0.924, 7.61, 19.186], [5.529, 7.59, 22.95], [5.528, 10.313, 22.757], [1.654, 0.063, 16.868], [9.028, 7.589, 22.949], [7.28, 5.103, 24.712], [9.143, 2.559, 16.069], [7.371, 1.13, 21.079], [9.031, 10.313, 22.758], [0.278, 2.663, 24.762], [9.028, 3.81, 24.339], [9.022, 5.199, 20.698], [7.095, 2.136, 19.346], [3.778, 5.104, 24.712], [9.026, 2.339, 22.949], [1.991, 10.139, 20.702], [3.778, 7.912, 24.764], [7.278, 2.662, 24.767], [8.902, 10.284, 20.605], [0.378, 9.349, 15.362], [3.79, 5.664, 21.034], [9.03, 9.06, 24.34], [0.279, 7.912, 24.763], [0.279, 10.354, 24.714], [9.0, 1.292, 19.118], [1.949, 4.931, 20.537], [1.846, 5.908, 18.902], [0.068, 9.201, 20.209], [7.286, 6.22, 21.183], [7.847, 8.904, 19.734], [0.334, 1.078, 21.054], [0.277, 5.104, 24.712], [2.029, 3.81, 24.338], [6.771, 7.78, 18.534], [10.466, 3.842, 20.232], [5.843, 6.118, 18.937], [7.278, 10.352, 24.714], [1.885, 0.697, 18.869], [5.235, 3.133, 19.847], [9.03, 5.063, 22.754], [7.868, 6.818, 16.965], [2.029, 10.312, 22.757], [5.529, 5.064, 22.756], [5.529, 2.339, 22.951], [7.244, 2.448, 17.147], [5.529, 3.81, 24.339], [7.278, 6.475, 23.238], [2.465, 8.373, 20.11], [5.627, 0.704, 18.794], [10.391, 6.683, 17.069], [2.029, 2.338, 22.949], [7.624, 3.906, 20.069], [3.779, 2.663, 24.765], [3.778, 1.223, 23.24], [5.666, 5.055, 20.536], [7.279, 7.912, 24.766], [2.028, 5.064, 22.756], [2.029, 9.06, 24.34], [0.339, 6.314, 21.073], [3.55, 0.947, 20.922], [0.278, 6.474, 23.238], [5.529, 9.06, 24.34], [0.277, 1.224, 23.239], [2.028, 7.59, 22.947], [3.778, 10.354, 24.715], [1.362, 8.725, 17.506], [4.337, 2.645, 17.199], [0.395, 2.135, 19.281], [2.293, 3.173, 19.544], [7.278, 1.224, 23.24], [3.778, 6.475, 23.238], [3.809, 1.932, 19.088], [9.094, 6.332, 18.996], [5.008, 8.779, 19.143], [9.066, 4.516, 17.152], [1.508, 5.451, 15.068], [10.431, 3.504, 14.872], [9.064, 6.0, 17.455], [8.72, 7.379, 13.678], [0.328, 1.713, 17.16], [7.661, 2.859, 14.574], [3.919, 0.114, 14.339], [9.935, 6.87, 14.372], [0.706, 4.71, 12.808], [7.447, 6.547, 13.955], [6.189, 9.322, 17.158], [2.605, 0.37, 15.054], [2.529, 7.927, 13.948], [3.781, 7.837, 14.797], [2.378, 3.264, 14.16], [5.112, 9.883, 18.104], [3.306, 7.402, 16.163], [1.223, 4.165, 14.265], [4.955, 1.183, 14.587], [3.785, 10.386, 17.499], [8.946, 7.342, 12.136], [1.173, 7.357, 15.62], [5.722, 4.666, 15.032], [5.677, 2.798, 15.834]]}, "structure_after_r2SCAN": {"cell_angstrom": [10.5, 10.5, 30.0], "elements": "O Si Si O O O Si O O O O Si O Si Si O Si Si O O O Si Si O O O O O O O O O Si O O O Si Si O O O Si O O O O Si O Si O Si O O O O Si O O Si Si O O Si Si O O Si O Si O O O Hf O O Hf O O Hf O O O Hf Hf Hf O O Hf O O Hf O O Hf O O O Hf O O O O O O Hf Hf O O O O O O O O O O O Hf Hf O O O O O O Hf Hf O O Hf O O Hf Hf Hf O O O O Hf O Hf Hf Hf O O O O O P P O O P O O O O O O P O P O P O O O Zr O Zr", "tags": "110111100111101011111011101101111001010000000011000001100111110010010000122122112221122122111222111111122111211212221221112122122211222221111221111111111111111111111111111", "positions_angstrom": [[1.923, 2.803, 9.409], [1.761, 8.151, 9.446], [0.545, 3.571, 8.833], [0.312, 2.232, 12.062], [10.404, 4.149, 10.211], [5.042, 6.934, 14.088], [5.576, 3.925, 11.447], [4.433, 6.752, 5.246], [5.133, 9.379, 5.742], [8.423, 9.029, 10.234], [4.876, 5.581, 9.454], [9.334, 7.738, 10.577], [8.73, 3.813, 12.248], [8.955, 9.348, 6.883], [7.765, 2.638, 12.878], [5.259, 4.156, 5.302], [9.761, 9.812, 14.328], [9.903, 0.921, 11.954], [10.38, 10.164, 12.845], [4.642, 1.992, 9.431], [4.546, 9.129, 14.804], [8.358, 6.497, 8.137], [3.558, 10.227, 11.157], [5.748, 5.244, 12.361], [3.99, 3.63, 11.145], [4.256, 7.725, 7.684], [8.862, 6.513, 9.648], [9.134, 0.548, 15.073], [6.817, 6.023, 8.06], [6.248, 2.715, 12.301], [8.548, 8.68, 14.05], [8.372, 1.219, 12.393], [5.652, 0.719, 9.401], [9.848, 2.943, 7.859], [9.446, 10.3, 8.097], [3.734, 10.087, 12.774], [4.066, 5.213, 5.68], [3.285, 2.466, 10.234], [5.896, 3.523, 7.713], [5.955, 1.586, 5.787], [10.474, 4.151, 5.57], [6.244, 3.152, 6.167], [1.408, 8.662, 7.92], [2.59, 8.597, 5.679], [10.284, 9.016, 5.958], [8.441, 7.936, 7.457], [6.028, 5.658, 13.893], [9.882, 0.656, 10.366], [6.064, 0.06, 6.401], [7.864, 3.404, 5.98], [1.165, 8.214, 6.387], [2.559, 4.74, 5.233], [1.379, 4.453, 7.736], [7.287, 0.811, 9.549], [2.84, 1.15, 11.053], [1.242, 4.994, 6.184], [0.971, 6.608, 6.216], [2.517, 6.712, 9.287], [10.299, 3.749, 11.803], [8.693, 10.481, 9.534], [5.058, 10.205, 10.523], [6.605, 4.037, 10.15], [9.262, 3.897, 6.645], [3.867, 6.323, 8.473], [2.686, 9.125, 10.361], [5.434, 0.229, 7.901], [4.122, 8.143, 6.086], [0.394, 7.986, 10.306], [6.134, 4.733, 8.774], [9.126, 5.378, 7.286], [7.634, 10.082, 6.244], [3.843, 5.244, 7.28], [0.935, 7.207, 18.974], [5.528, 7.119, 22.728], [5.527, 9.842, 22.535], [1.674, -0.233, 16.711], [9.028, 7.119, 22.727], [7.28, 4.633, 24.49], [9.206, 2.343, 15.944], [7.384, 0.694, 20.869], [9.03, 9.842, 22.535], [0.277, 2.192, 24.54], [9.028, 3.34, 24.116], [9.017, 4.816, 20.479], [7.135, 1.729, 19.168], [3.777, 4.633, 24.49], [9.026, 1.868, 22.727], [1.998, 9.702, 20.499], [3.777, 7.441, 24.542], [7.277, 2.191, 24.545], [8.911, 9.858, 20.395], [0.446, 9.172, 15.222], [3.791, 5.244, 20.803], [9.029, 8.589, 24.118], [0.278, 7.441, 24.541], [0.279, 9.884, 24.492], [9.025, 0.865, 18.92], [1.956, 4.531, 20.303], [1.818, 5.487, 18.653], [0.084, 8.789, 19.976], [7.27, 5.812, 20.948], [7.84, 8.497, 19.538], [0.342, 0.648, 20.857], [0.277, 4.634, 24.49], [2.028, 3.339, 24.116], [6.742, 7.349, 18.383], [10.461, 3.459, 20.005], [5.825, 5.657, 18.698], [7.278, 9.882, 24.492], [1.884, 0.304, 18.692], [5.261, 2.69, 19.693], [9.03, 4.593, 22.532], [7.837, 6.528, 16.725], [2.029, 9.842, 22.535], [5.528, 4.593, 22.534], [5.528, 1.868, 22.729], [7.312, 2.181, 17.011], [5.528, 3.34, 24.117], [7.277, 6.004, 23.016], [2.481, 7.943, 19.894], [5.691, 0.307, 18.571], [10.354, 6.504, 16.935], [2.028, 1.868, 22.727], [7.647, 3.501, 19.863], [3.778, 2.192, 24.542], [3.778, 0.753, 23.018], [5.665, 4.619, 20.324], [7.278, 7.441, 24.544], [2.027, 4.593, 22.533], [2.028, 8.589, 24.117], [0.339, 5.913, 20.832], [3.575, 0.494, 20.705], [0.277, 6.003, 23.015], [5.529, 8.59, 24.118], [0.276, 0.753, 23.017], [2.027, 7.12, 22.725], [3.778, 9.883, 24.493], [1.436, 8.387, 17.307], [4.387, 2.336, 17.062], [0.404, 1.742, 19.129], [2.318, 2.754, 19.38], [7.277, 0.754, 23.018], [3.777, 6.004, 23.016], [3.838, 1.514, 18.93], [8.983, 5.992, 18.789], [5.011, 8.4, 18.966], [9.111, 4.285, 16.892], [1.567, 5.216, 15.072], [10.572, 3.231, 14.749], [9.042, 5.753, 17.244], [8.79, 7.211, 13.613], [0.35, 1.42, 17.011], [7.72, 2.728, 14.484], [3.967, -0.008, 14.253], [10.028, 6.701, 14.259], [0.766, 4.614, 12.776], [7.546, 6.361, 13.892], [6.18, 8.887, 16.958], [2.657, 0.257, 14.962], [2.609, 7.737, 13.851], [3.864, 7.688, 14.7], [2.523, 3.156, 13.977], [5.144, 9.492, 17.914], [3.423, 7.211, 16.055], [1.323, 3.977, 14.182], [5.025, 1.042, 14.466], [3.812, 10.042, 17.347], [8.987, 7.223, 12.073], [1.248, 7.137, 15.522], [5.773, 4.534, 14.981], [5.734, 2.628, 15.754]]}, "run_times": ["melt and quench of 2 cells with the learned potential PET-MAD, 64 runs (171 atoms): 2,041 to 5,690 s each on 4 vCPUs (AMD EPYC, Intel Xeon).", "r²SCAN relaxation, 128 runs (171 atoms): 149 to 889 s each on 16 vCPUs (AMD EPYC, Intel Xeon).", "HSE06 single point, 4 runs (171 atoms): 454 to 640 s each on 16 vCPUs (AMD EPYC, Intel Xeon)."]}